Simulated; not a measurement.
{"formula": "AgF", "space_group": "Pm-3m", "property": "Seebeck coefficient against doping and temperature", "of": {"carriers": "electrons"}, "method": {"name": "Boltzmann equation at a constant relaxation time, on HSE06's bands with spin–orbit coupling, as our own script fitted them to its levels and r²SCAN's", "program": "The DFT code and BoltzTraP2 26.3.1", "known_error": "In our tests on five undoped semimetals at 300 K, it had the wrong sign in two, and missed the measured coefficients by 8 to 79 μV/K, while it gave another, Fe₂VAl, a false gap of about 1 eV. In later tests with the DFT code on ScAs and WSi₂, whose bands overlap by over 1 eV, it had the right signs, and missed their small coefficients by up to 7 μV/K. Our only test on a doped crystal whose bands overlap by over 0.1 eV in r²SCAN was Cu₃SbSe₄, which is really a semiconductor, and there it missed measured coefficients by up to 370 μV/K."}, "notes": ["BoltzTraP2 interpolated the bands from 154 k-points that symmetry leaves distinct, and misses further points near the edges by about 2 meV.", "Each mass is that of one parabolic band with as many electrons and the same conductivity or Seebeck coefficient. Those are of the electrons alone, and count the undoped crystal's own among them.", "While one sign of carrier conducts, the coefficient depends on how the relaxation time changes with energy, and not on its length. The second set of values has scattering in proportion to the density of states, which in doped crystals missed measurements by more, nearly always falling short, and sometimes had the wrong sign.", "The highest power factor is sought among the dopings of 10¹⁷ to 10²¹ per cm³ that give the coefficient the carriers' own sign, and leave the Fermi level within 0.5 eV of the gap.", "Doping only moves the Fermi level in the static crystal's bands, which is crude at 10²¹ per cm³. Phonon drag and polarons are left out, and whether the crystal can be so doped or so heated isn't calculated.", "The remaining notes are on the crystal's structure and ground state.", "r²SCAN puts Cu's and Ag's filled d levels too high, so such a compound's gap is typically 1 to 2 eV too narrow, and can close."], "caution": "Some of these results are doubtful; see the notes after them.", "structure": {"cell": {"a": 2.976}, "sites": [["Ag", "1a", 0, 0, 0], ["F", "1b", 0.5, 0.5, 0.5]], "relaxed_in": "r²SCAN", "starting_structure": "a calculated one from the Materials Cloud three-dimensional crystals database, as copied in the data set Massive Atomic Diversity"}, "values": {"net_doping_per_cm3": [1e+18, 1e+19, 1e+20, 1e+21], "seebeck_coefficient_microvolt_per_K": {"300 K": [-362, -176, -50, null], "600 K": [-451, -257, -94, null], "900 K": [-500, -308, -131, null]}, "seebeck_coefficient_with_scattering_by_density_of_states_microvolt_per_K": {"300 K": [-314, -137, -32, null], "600 K": [-404, -213, -64, null], "900 K": [-455, -262, -94, null]}, "conductivity_over_relaxation_time_1e18_per_ohm_m_s": {"300 K": [0.078, 0.77, 7.5, null], "600 K": [0.077, 0.76, 7.4, null], "900 K": [0.077, 0.75, 7.3, null]}, "undoped_seebeck_coefficient_microvolt_per_K": {"900 K": -499}, "undoped_seebeck_coefficient_with_scattering_by_density_of_states_microvolt_per_K": {"900 K": -634}, "undoped_conductivity_over_relaxation_time_1e18_per_ohm_m_s": {"900 K": 0.01}, "undoped_carriers_of_each_sign_per_cm3": {"900 K": 1.2e+17}, "fermi_level_above_the_conduction_band_bottom_eV": {"300 K": [-0.04, 0.03, 0.21, null], "600 K": [-0.14, -0.01, 0.2, null], "900 K": [-0.26, -0.07, 0.19, null]}, "conductivity_mass_in_electron_masses": {"300 K": [0.36, 0.36, 0.38, null], "600 K": [0.37, 0.37, 0.38, null], "900 K": [0.37, 0.37, 0.38, null]}, "seebeck_mass_in_electron_masses": {"300 K": [0.36, 0.36, 0.36, null], "600 K": [0.36, 0.36, 0.36, null], "900 K": [0.36, 0.36, 0.36, null]}, "highest_power_factor_over_relaxation_time_1e10_W_per_m_K2_s": {"300 K": 2.5, "600 K": 7.0, "900 K": 13}, "doping_at_that_power_factor_per_cm3": {"300 K": 2e+19, "600 K": 5e+19, "900 K": 1e+20}, "seebeck_coefficient_at_that_power_factor_microvolt_per_K": {"300 K": -128, "600 K": -131, "900 K": -134}, "gap_of_these_bands_eV": 1.18}, "ground_state": {"method": "r²SCAN", "program": "dft", "energy_above_hull_meV_per_atom": 14, "magnetic_order": "none"}, "notes_on_the_results": {"notes": ["The bands are r²SCAN's, corrected by a fit to HSE06's own levels at 68 k-points. Near the edges the fit misses a point that is left out of it by about 2 meV, on average.", "The bands have a gap of 1.18 eV, against an overlap of 0.11 eV in r²SCAN with spin–orbit coupling.", "Within 0.3 eV of their bottom, the conduction bands have minima at Γ (one valley).", "If the real crystal has a gap, even HSE06 may leave it too narrow or closed, since the structure was relaxed without one, which can move the bonds that set it.", "The undoped values hang on the gap, and the coefficient above all on the assumption that electrons and holes have the same relaxation time. At 300 and 600 K the gap is too wide for the sums to give them.", "A null Seebeck coefficient at one doping is where the Fermi level would lie over 0.5 eV beyond the gap, which wasn't calculated.", "The remaining notes are on the crystal's structure and ground state.", "The crystal lies 14 meV per atom above another structure of this formula, one from our own calculations in space group P6_3/mmc."]}, "run_times": {"this_property": ["r²SCAN+SOC single point with band energies, 4 runs (2 atoms, 2,048 k-points): from 6 s (bands at 20 k-points) to 9 s (bands at 136 k-points) on 4 vCPUs (AMD EPYC), summing to 30 s.", "Gaussian-process model of a hybrid's correction to the bands, 3 runs: 1 to 2 s each on 4 vCPUs (AMD EPYC), summing to 4 s.", "HSE06+SOC single point with band energies, 2 runs (2 atoms, 7×7×7 k-mesh, light settings): 18 s (bands at 20 k-points) and 20 s (bands at 28 k-points) on 16 vCPUs (AMD EPYC).", "BoltzTraP2, band interpolation and Boltzmann transport (2 atoms, 6 bands, 154 irreducible k-points): 12 s on 4 vCPUs (AMD EPYC).", "BoltzTraP2, band interpolation and search for valleys (2 atoms, 6 bands, 154 irreducible k-points): 7 s on 4 vCPUs (AMD EPYC).", "Together these used 14 vCPU-minutes."]}}